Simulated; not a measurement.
{"formula": "Rh5Ir4Zn", "space_group": "P4/mmm", "property": "relaxed structure and formation energy", "method": {"name": "r²SCAN", "program": "our DFT code", "known_error": "On alloys and other crystals with few anions or none in our tests, it missed measured formation enthalpies by 0.05 eV per atom and volumes by 1.5% on average. Its competing phases and elements may have used any of our builds. Put on one zero, their energies agreed within 0.13 meV per atom in nine of ten, but about one magnetic run in fifty ended in another state."}, "notes": ["A learned potential took the relaxation's first steps, and DFT finished it. No distortion of lower symmetry was looked for, except any that an order of spins or orbitals brings, so the crystal may be unstable against one.", "The values with spin–orbit coupling rest on a further run, with no atom moved. All the others leave it out. In our tests on six compounds, our DFT code and VASP differed by 0.01 eV per atom on average in the coupling's effect on the formation energy.", "The hull is built from a list of measured and predicted phases of these elements, in the same method. Most of those were relaxed by a learned potential and then loosely by DFT, which in a few left the potential's cell as it was.", "In our tests the cohesive energies of 22 transition metals missed by 0.4 eV per atom on average, and a compound carries its elements' errors in proportion.", "The states at the Fermi level are averaged over about 0.1 eV.", "A label such as Rh1 counts that element's sites, in the structure's order.", "The formation energy is relative to fcc Rh, fcc Ir and hcp Zn.", "Our list of phases has no other structure of this formula, so none was compared."], "structure": {"cell": {"a": 2.707, "c": 18.915}, "sites": [["Rh", "1a", 0, 0, 0], ["Rh", "2g", 0, 0, 0.2022], ["Rh", "2g", 0, 0, 0.4016], ["Ir", "2h", 0.5, 0.5, 0.1008], ["Ir", "2h", 0.5, 0.5, 0.3035], ["Zn", "1d", 0.5, 0.5, 0.5]], "relaxed_in": "r²SCAN", "before_relaxation": {"source": "a calculated one from the Alexandria database", "space_group": "P4/mmm", "cell": {"a": 2.734, "c": 19.097}, "sites": [["Rh", "1a", 0, 0, 0], ["Rh", "2g", 0, 0, 0.2017], ["Rh", "2g", 0, 0, 0.4009], ["Ir", "2h", 0.5, 0.5, 0.1006], ["Ir", "2h", 0.5, 0.5, 0.303], ["Zn", "1d", 0.5, 0.5, 0.5]]}}, "values": {"formation_energy_eV_per_atom": -0.078, "energy_above_hull_meV_per_atom": 31, "cohesive_energy_eV_per_atom": 5.8, "band_gap_eV": 0.0, "states_at_fermi_level_per_eV_per_atom": 1.04, "unenhanced_sommerfeld_coefficient_mJ_per_K2_per_mol_of_atoms": 2.45, "density_g_per_cm3": 16.16, "volume_Å3_per_atom": 13.86, "magnetic_order": "none", "formation_energy_with_spin_orbit_eV_per_atom": -0.089, "band_gap_with_spin_orbit_eV": 0.0, "states_at_fermi_level_with_spin_orbit_per_eV_per_atom": 1.02, "dimensions_of_bonding": 3, "is_polar": false, "nearest_neighbours_Å": {"Rh–Ir": 2.67, "Rh–Zn": 2.67, "Rh–Rh": 2.71}, "neighbours": {"Rh1": "8 Ir at 2.70 Å and 4 Rh at 2.71 Å [cuboctahedron]", "Rh2": "4 Rh at 2.71 Å and 8 Ir at 2.71 Å [cuboctahedron]", "Rh3": "4 Ir at 2.67 Å, 4 Zn at 2.67 Å and 4 Rh at 2.71 Å [cuboctahedron]", "Ir1": "8 Rh (4 at 2.70 and 4 at 2.71 Å) and 4 Ir at 2.71 Å [cuboctahedron]", "Ir2": "8 Rh (4 at 2.67 and 4 at 2.71 Å) and 4 Ir at 2.71 Å [cuboctahedron]", "Zn": "8 Rh at 2.67 Å and 4 Zn at 2.71 Å [cuboctahedron]"}, "shortest_distances_of_other_pairs_Å": {"Ir–Zn": 3.72}, "lowest_mixture_of_other_formulas": [{"formula": "Rh4Ir5", "space_group": "I4/mmm", "share_of_atoms": 0.6, "formation_energy_eV_per_atom": -0.028, "structure_is_from": "OQMD"}, {"formula": "Rh2Ir", "space_group": "Immm", "share_of_atoms": 0.2, "formation_energy_eV_per_atom": -0.025, "structure_is_from": "Alexandria"}, {"formula": "RhZn", "space_group": "Pm-3m", "share_of_atoms": 0.2, "formation_energy_eV_per_atom": -0.436, "structure_is_from": "the Materials Project"}], "energy_above_that_mixture_meV_per_atom": 31}, "notes_on_the_results": {"notes": ["No lower state came from starting with parallel or opposed spins."]}, "run_times": {"relaxation_and_ground_state": ["The learned potential PET-MAD, first guess at the structure, which DFT may not use (10 atoms): 13 s on 4 vCPUs (AMD EPYC).", "Our DFT code, r²SCAN single point, 20 runs: from 12 s (10 atoms, 256 k-points, light settings) to 45 s (20 atoms, 121 k-points, spin-polarised, light settings) on 4 vCPUs (Intel Xeon), summing to 8.8 min.", "Our DFT code, r²SCAN single point, 2 runs (20 atoms, 128 k-points, spin-polarised, light settings): 14 to 34 s each on 16 vCPUs (Intel Xeon).", "Our DFT code, r²SCAN relaxation (10 atoms, 256 k-points, 4 steps): 34 s on 4 vCPUs (Intel Xeon).", "Our DFT code, r²SCAN single point with band energies (10 atoms, 400 k-points, bands at 198 k-points): 13 s on 16 vCPUs (Intel Xeon).", "Our DFT code, r²SCAN single point with density of states (10 atoms, 162 k-points, 1,296-point k-mesh for the density of states): 25 s on 4 vCPUs (Intel Xeon).", "Our DFT code, r²SCAN+SOC single point with density of states (10 atoms, 162 k-points, 1,296-point k-mesh for the density of states): 16 s on 16 vCPUs (AMD EPYC).", "Together these used 61 vCPU-minutes."]}}